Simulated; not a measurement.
{"formula": "GeO2", "space_group": "Pbcn", "property": "shifts of the vibrations at Γ with pressure", "method": {"name": "harmonic modes at Γ, from force constants by perturbation theory in r²SCAN, in cells with 2% less and more volume, with the shape and atoms relaxed", "program": "The DFT code, with our own scripts for the modes and their slopes", "known_error": "In our tests on 14 insulators without moments, half of 62 measured slopes, all under 10 cm⁻¹ per GPa, were met within 0.4, and nine in ten within 1.1."}, "notes": ["A Grüneisen parameter is −d ln ν/d ln V, and a slope is that times the frequency over the bulk modulus, both at zero pressure and 0 K.", "Polar modes are taken at their transverse frequencies.", "In our tests, two codes' Grüneisen parameters differed by up to 0.15 for lines above 170 cm⁻¹, and mostly by up to 0.4 for those from 90 to 150, and none under 90 was compared.", "The remaining notes are on the crystal's structure and ground state.", "The gap in r²SCAN is typically 20 to 30% too narrow, by our tests."], "values": {"highest_mode_slope_cm-1_per_GPa": 4.8, "highest_mode_gruneisen_parameter": 1.55, "least_gruneisen_parameter_of_modes_from_50_cm-1": -0.07, "modes": [{"frequency_cm-1": 199, "symmetry": "B3g", "allowed_in": "Raman", "gruneisen_parameter": 1.46, "slope_cm-1_per_GPa": 1.1, "kinetic_energy_and_motion": "Ge 97%"}, {"frequency_cm-1": 204, "symmetry": "Ag", "allowed_in": "Raman", "gruneisen_parameter": 1.37, "slope_cm-1_per_GPa": 1.1, "kinetic_energy_and_motion": "Ge 95%"}, {"frequency_cm-1": 218, "symmetry": "B1g", "allowed_in": "Raman", "gruneisen_parameter": 1.76, "slope_cm-1_per_GPa": 1.5, "kinetic_energy_and_motion": "Ge 98%"}, {"frequency_cm-1": 262, "symmetry": "B3u", "allowed_in": "infrared", "gruneisen_parameter": 1.53, "slope_cm-1_per_GPa": 1.5, "kinetic_energy_and_motion": "Ge 92%"}, {"frequency_cm-1": 271, "symmetry": "B1u", "allowed_in": "infrared", "gruneisen_parameter": -0.07, "slope_cm-1_per_GPa": -0.1, "kinetic_energy_and_motion": "O 82%, Ge 18%"}, {"frequency_cm-1": 288, "symmetry": "B1g", "allowed_in": "Raman", "gruneisen_parameter": 0.75, "slope_cm-1_per_GPa": 0.8, "kinetic_energy_and_motion": "Ge 94%"}, {"frequency_cm-1": 296, "symmetry": "B3g", "allowed_in": "Raman", "gruneisen_parameter": 0.73, "slope_cm-1_per_GPa": 0.8, "kinetic_energy_and_motion": "O 93%"}, {"frequency_cm-1": 309, "symmetry": "B3u", "allowed_in": "infrared", "gruneisen_parameter": 0.34, "slope_cm-1_per_GPa": 0.4, "kinetic_energy_and_motion": "O 76%, Ge 24%"}, {"frequency_cm-1": 311, "symmetry": "Au", "allowed_in": "neither Raman nor infrared", "gruneisen_parameter": 1.68, "slope_cm-1_per_GPa": 2.0, "kinetic_energy_and_motion": "Ge 97%"}, {"frequency_cm-1": 337, "symmetry": "B2g", "allowed_in": "Raman", "gruneisen_parameter": 1.86, "slope_cm-1_per_GPa": 2.4, "kinetic_energy_and_motion": "Ge 91%"}, {"frequency_cm-1": 356, "symmetry": "B2u", "allowed_in": "infrared", "gruneisen_parameter": 1.41, "slope_cm-1_per_GPa": 1.9, "kinetic_energy_and_motion": "O 75%, Ge 25%"}, {"frequency_cm-1": 405, "symmetry": "B1u", "allowed_in": "infrared", "gruneisen_parameter": 1.53, "slope_cm-1_per_GPa": 2.4, "kinetic_energy_and_motion": "Ge 83%, O 17%"}, {"frequency_cm-1": 405, "symmetry": "Au", "allowed_in": "neither Raman nor infrared", "gruneisen_parameter": 0.75, "slope_cm-1_per_GPa": 1.2, "kinetic_energy_and_motion": "O 99%"}, {"frequency_cm-1": 407, "symmetry": "Ag", "allowed_in": "Raman", "gruneisen_parameter": 0.88, "slope_cm-1_per_GPa": 1.4, "kinetic_energy_and_motion": "O 99%"}, {"frequency_cm-1": 419, "symmetry": "B1g", "allowed_in": "Raman", "gruneisen_parameter": 1.12, "slope_cm-1_per_GPa": 1.8, "kinetic_energy_and_motion": "O 100%"}, {"frequency_cm-1": 432, "symmetry": "B1u", "allowed_in": "infrared", "gruneisen_parameter": 1.88, "slope_cm-1_per_GPa": 3.1, "kinetic_energy_and_motion": "O 84%, Ge 16%; stretches Ge–O"}, {"frequency_cm-1": 446, "symmetry": "B3g", "allowed_in": "Raman", "gruneisen_parameter": 1.21, "slope_cm-1_per_GPa": 2.0, "kinetic_energy_and_motion": "Ge 92%"}, {"frequency_cm-1": 504, "symmetry": "Ag", "allowed_in": "Raman", "gruneisen_parameter": 1.38, "slope_cm-1_per_GPa": 2.6, "kinetic_energy_and_motion": "O 99%; stretches Ge–O"}, {"frequency_cm-1": 522, "symmetry": "B2g", "allowed_in": "Raman", "gruneisen_parameter": 0.99, "slope_cm-1_per_GPa": 2.0, "kinetic_energy_and_motion": "O 97%"}, {"frequency_cm-1": 552, "symmetry": "B3g", "allowed_in": "Raman", "gruneisen_parameter": 1.56, "slope_cm-1_per_GPa": 3.3, "kinetic_energy_and_motion": "O 99%; stretches Ge–O"}, {"frequency_cm-1": 554, "symmetry": "B3u", "allowed_in": "infrared", "gruneisen_parameter": 1.94, "slope_cm-1_per_GPa": 4.1, "kinetic_energy_and_motion": "O 88%; stretches Ge–O"}, {"frequency_cm-1": 558, "symmetry": "B1g", "allowed_in": "Raman", "gruneisen_parameter": 1.44, "slope_cm-1_per_GPa": 3.1, "kinetic_energy_and_motion": "O 95%; stretches Ge–O"}, {"frequency_cm-1": 571, "symmetry": "B1u", "allowed_in": "infrared", "gruneisen_parameter": 1.9, "slope_cm-1_per_GPa": 4.2, "kinetic_energy_and_motion": "O 86%; stretches Ge–O"}, {"frequency_cm-1": 571, "symmetry": "B2u", "allowed_in": "infrared", "gruneisen_parameter": 1.79, "slope_cm-1_per_GPa": 3.9, "kinetic_energy_and_motion": "O 94%; stretches Ge–O"}, {"frequency_cm-1": 613, "symmetry": "B2g", "allowed_in": "Raman", "gruneisen_parameter": 1.0, "slope_cm-1_per_GPa": 2.3, "kinetic_energy_and_motion": "O 96%"}, {"frequency_cm-1": 622, "symmetry": "Au", "allowed_in": "neither Raman nor infrared", "gruneisen_parameter": 1.64, "slope_cm-1_per_GPa": 3.9, "kinetic_energy_and_motion": "O 100%; stretches Ge–O"}, {"frequency_cm-1": 644, "symmetry": "B3u", "allowed_in": "infrared", "gruneisen_parameter": 1.73, "slope_cm-1_per_GPa": 4.2, "kinetic_energy_and_motion": "O 97%; stretches Ge–O"}, {"frequency_cm-1": 699, "symmetry": "Au", "allowed_in": "neither Raman nor infrared", "gruneisen_parameter": 1.57, "slope_cm-1_per_GPa": 4.2, "kinetic_energy_and_motion": "O 98%; stretches Ge–O"}, {"frequency_cm-1": 719, "symmetry": "Ag", "allowed_in": "Raman", "gruneisen_parameter": 1.81, "slope_cm-1_per_GPa": 5.0, "kinetic_energy_and_motion": "O 98%; stretches Ge–O"}, {"frequency_cm-1": 722, "symmetry": "B2u", "allowed_in": "infrared", "gruneisen_parameter": 1.38, "slope_cm-1_per_GPa": 3.8, "kinetic_energy_and_motion": "O 100%; stretches Ge–O"}, {"frequency_cm-1": 742, "symmetry": "B3g", "allowed_in": "Raman", "gruneisen_parameter": 1.47, "slope_cm-1_per_GPa": 4.2, "kinetic_energy_and_motion": "O 96%; stretches Ge–O"}, {"frequency_cm-1": 790, "symmetry": "B1g", "allowed_in": "Raman", "gruneisen_parameter": 1.61, "slope_cm-1_per_GPa": 4.8, "kinetic_energy_and_motion": "O 97%; stretches Ge–O"}, {"frequency_cm-1": 821, "symmetry": "B2g", "allowed_in": "Raman", "gruneisen_parameter": 1.55, "slope_cm-1_per_GPa": 4.8, "kinetic_energy_and_motion": "O 98%; stretches Ge–O"}], "bulk_modulus_GPa": 262, "percent_change_of_axes_for_1_percent_of_volume": {"a": 0.37, "b": 0.35, "c": 0.28}}, "measured": ["Measured: bulk modulus 256 GPa (powder, diamond-anvil X-ray diffraction)."], "structure": {"cell": {"a": 4.31, "b": 5.326, "c": 4.771}, "sites": [["Ge", "4c", 0, 0.1578, 0.25], ["O", "8d", 0.2319, 0.1133, 0.5794]], "relaxed_in": "r²SCAN", "starting_structure": "a calculated one from the Materials Project"}, "ground_state": {"method": "r²SCAN", "program": "dft", "energy_above_hull_meV_per_atom": 36, "magnetic_order": "none"}, "notes_on_the_results": {"notes": ["A separate calculation of its harmonic spectrum, by frozen waves, found no imaginary mode at its own wavevectors.", "The remaining notes are on the crystal's structure and ground state.", "The crystal lies 36 meV per atom above another structure of this formula, one from the Materials Project in space group P4_2/mnm."]}, "run_times": {"this_property": ["r²SCAN relaxation in a fixed cell, 6 runs (12 atoms, 360 k-points): from 4 s (1 step) to 14 s (3 steps) on 16 vCPUs (AMD EPYC), summing to 57 s.", "r²SCAN DFPT Γ-point phonons with their ground state, 3 runs (12 atoms, 150 k-points): 17 to 20 s each on 16 vCPUs (AMD EPYC), summing to 56 s.", "Together these used 30 vCPU-minutes."]}}